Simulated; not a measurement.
{"formula": "C10H20O4", "space_group": "P-1", "property": "relaxed structure and formation energy", "method": {"name": "r²SCAN+rVV10", "program": "dft", "known_error": "On molecular and organic crystals with hydrogen in our tests, none with a Hubbard U, it put 14 formation energies 0.1 eV per atom below their measured enthalpies, and made volumes 5% too small, on average. Its competing phases and elements may have used any of our builds. Put on one zero, their energies agreed within 0.13 meV per atom in nine of ten, but about one magnetic run in fifty ended in another state."}, "notes": ["The hull is built from a list of measured and predicted phases of these elements, in the same method. Most of those were relaxed by a learned potential and then loosely by DFT, which in a few left the potential's cell as it was.", "The formation energy leaves out zero-point energy, which matters with so much hydrogen.", "The cohesive energy is relative to free atoms, and not to free molecules.", "An organic compound can lie far above the hull and still keep, since its bonds change only over high barriers.", "The groups are judged by their atoms' distances, and leave out bonds to metals.", "A label such as C1 counts that element's sites, in the structure's order.", "The formation energy is relative to graphite, H₂ molecules and O₂ molecules.", "In a crystal of molecules, the gap in r²SCAN+rVV10 was typically 35 to 45% narrower than by G₀W₀ in our tests."], "values": {"formation_energy_eV_per_atom": -0.353, "energy_above_hull_meV_per_atom": 137, "cohesive_energy_eV_per_atom": 4.33, "band_gap_eV": 5.75, "gap_is_direct": false, "least_direct_gap_eV": 5.82, "density_g_per_cm3": 1.31, "volume_Å3_per_atom": 7.63, "magnetic_order": "none", "covalent_groups_of_non_metals_per_formula_unit": {"C10H20O4": 1}, "dimensions_of_bonding": 0, "is_polar": false, "nearest_neighbours_Å": {"H–O": 0.99, "C–H": 1.09, "C–O": 1.41, "C–C": 1.53}, "neighbours": {"C1, C7 and C8": "3 H at 1.09 Å and 1 C at 1.53 Å", "C2 and C4": "4 C at 1.53 Å", "C3, C5, C9 and C10": "2 H at 1.09 to 1.10 Å (107 to 108° apart), 1 O at 1.42 Å and 1 C at 1.53 Å (O–C–C 110 to 112°)", "C6": "1 H at 1.11 Å, 2 O at 1.41 Å and 1 C at 1.53 Å", "H1, H2, H3, H4, H5, H6, H7, H8, H9, H10, H11, H13, H14, H15, H16, H17, H19 and H20": "1 C at 1.09 to 1.11 Å", "H12 and H18": "1 O at 0.99 Å, facing 1 O at 1.67 to 1.70 Å (O–H···O 163 to 165°)", "O1 and O2": "2 C at 1.41 to 1.42 Å (112° apart)", "O3 and O4": "1 H at 0.99 Å and 1 C at 1.42 Å"}, "lowest_mixture_of_other_formulas": [{"formula": "CH4", "space_group": "I-43m", "share_of_atoms": 0.441, "formation_energy_eV_per_atom": -0.258, "structure_is_from": "the Materials Project"}, {"formula": "H2O", "space_group": "R-3", "share_of_atoms": 0.353, "formation_energy_eV_per_atom": -1.067, "structure_is_from": "the Materials Project"}, {"formula": "C", "share_of_atoms": 0.206}], "energy_above_that_mixture_meV_per_atom": 137}, "structure": {"cell": {"a": 5.669, "b": 5.923, "c": 17.741, "alpha": 82.4, "beta": 86.65, "gamma": 61.44}, "sites": [["C", "2i", 0.0006, 0.065, 0.3729], ["C", "2i", 0.0338, 0.3079, 0.3663], ["C", "2i", 0.0789, 0.391, 0.1572], ["C", "2i", 0.1164, 0.6321, 0.1463], ["C", "2i", 0.1548, 0.1247, 0.8501], ["C", "2i", 0.1527, 0.3393, 0.2886], ["C", "2i", 0.2395, 0.4554, 0.6251], ["C", "2i", 0.2287, 0.2783, 0.4276], ["C", "2i", 0.2512, 0.641, 0.0697], ["C", "2i", 0.2942, 0.6063, 0.2118], ["H", "2i", 0.078, 0.9631, 0.5709], ["H", "2i", 0.0686, 0.5914, 0.8834], ["H", "2i", 0.1234, 0.9566, 0.8493], ["H", "2i", 0.1392, 0.9187, 0.6699], ["H", "2i", 0.1394, 0.6208, 0.0251], ["H", "2i", 0.1915, 0.8922, 0.3658], ["H", "2i", 0.1509, 0.2502, 0.4838], ["H", "2i", 0.2216, 0.2785, 0.6309], ["H", "2i", 0.2565, 0.1466, 0.7977], ["H", "2i", 0.2705, 0.2194, 0.1478], ["H", "2i", 0.2554, 0.45, 0.4244], ["H", "2i", 0.2764, 0.0049, 0.9584], ["H", "2i", 0.3213, 0.4772, 0.5689], ["H", "2i", 0.308, 0.7839, 0.2133], ["H", "2i", 0.3524, 0.17, 0.2819], ["H", "2i", 0.3819, 0.4358, 0.6676], ["H", "2i", 0.4257, 0.1106, 0.4219], ["H", "2i", 0.4096, 0.8759, 0.0725], ["H", "2i", 0.4556, 0.4776, 0.0709], ["H", "2i", 0.4985, 0.4459, 0.2062], ["O", "2i", 0.0201, 0.6423, 0.769], ["O", "2i", 0.1833, 0.5632, 0.2827], ["O", "2i", 0.2539, 0.8803, 0.0491], ["O", "2i", 0.3263, 0.0829, 0.9118]], "relaxed_in": "r²SCAN+rVV10", "before_relaxation": {"source": "a measured one from the Crystallography Open Database", "space_group": "P-1", "cell": {"a": 5.834, "b": 6.141, "c": 17.941, "alpha": 81.47, "beta": 87.33, "gamma": 62.61}, "sites": [["C", "2i", 0.0168, 0.05, 0.3667], ["C", "2i", 0.0515, 0.284, 0.3621], ["C", "2i", 0.0755, 0.3962, 0.1543], ["C", "2i", 0.1194, 0.6261, 0.1445], ["C", "2i", 0.1367, 0.1397, 0.852], ["C", "2i", 0.1581, 0.328, 0.2851], ["C", "2i", 0.2078, 0.4942, 0.627], ["C", "2i", 0.2463, 0.2493, 0.4231], ["C", "2i", 0.2505, 0.6391, 0.0698], ["C", "2i", 0.2949, 0.5938, 0.2104], ["H", "2i", 0.0452, 0.9824, 0.5846], ["H", "2i", 0.0495, 0.5829, 0.8835], ["H", "2i", 0.102, 0.9991, 0.8532], ["H", "2i", 0.1058, 0.9263, 0.6715], ["H", "2i", 0.1517, 0.6273, 0.0299], ["H", "2i", 0.1796, 0.9119, 0.3589], ["H", "2i", 0.1839, 0.2184, 0.4719], ["H", "2i", 0.1852, 0.3477, 0.6306], ["H", "2i", 0.2177, 0.1573, 0.8046], ["H", "2i", 0.2363, 0.2523, 0.1466], ["H", "2i", 0.2672, 0.3967, 0.4196], ["H", "2i", 0.2724, 0.0226, 0.95], ["H", "2i", 0.2717, 0.5234, 0.5782], ["H", "2i", 0.3125, 0.7437, 0.2095], ["H", "2i", 0.3254, 0.1856, 0.2793], ["H", "2i", 0.3292, 0.4722, 0.6653], ["H", "2i", 0.4096, 0.1113, 0.4158], ["H", "2i", 0.4138, 0.8393, 0.0675], ["H", "2i", 0.4212, 0.4986, 0.072], ["H", "2i", 0.4652, 0.4586, 0.2051], ["O", "2i", 0.0163, 0.6444, 0.7723], ["O", "2i", 0.1914, 0.5429, 0.2806], ["O", "2i", 0.2736, 0.862, 0.0518], ["O", "2i", 0.3102, 0.0916, 0.9123]]}}, "measured": ["Measured at 298 K: a = 5.834 Å, b = 6.141 Å, c = 17.941 Å, α = 81.47°, β = 87.33° and γ = 62.61° (Vargas et al., Acta Crystallographica E, 2012; COD 2235568). The relaxed volume is 8.1% smaller. In the measured cell, the relaxed fractional coordinates put every atom but H within 0.24 Å of its measured place, and every H within 0.38 Å. A measured place of H is often rough, above all where it was found with X-rays, which hardly see H and put it too near the atom that it is bonded to."], "notes_on_the_results": {"notes": ["DFT reaches this structure both by itself and after a learned potential has taken the relaxation's first steps. No distortion of lower symmetry was looked for, except any that an order of spins or orbitals brings, so the crystal may be unstable against one.", "Its volume ends 8% smaller than in the measured structure from which it began. The calculation leaves out thermal and zero-point expansion.", "The strongest bonds, judged by their lengths, form separate C₁₀H₂₀O₄ groups, and the shortest contact between those is H–O at 1.67 Å. Between atoms other than H it is O–O at 2.63 Å.", "No other structure of this formula was found to lie lower.", "No moments survive from a start with parallel spins.", "The band gap is indirect, from a point near k = (0.05, 0.37, −0.14) to Γ. The least direct gap lies at Γ. Here k is in the reciprocal axes of the conventional cell."]}, "run_times": {"relaxation_and_ground_state": ["The learned potential PET-MAD, first guess at the structure, which DFT may not use (68 atoms): 55 s on 4 vCPUs (AMD EPYC).", "r²SCAN+rVV10 single point, 2 runs (68 atoms, 16 k-points, spin-polarised): 15 s each on 16 vCPUs (Intel Xeon).", "r²SCAN+rVV10 relaxation, 3 runs (68 atoms): from 23 s (16 k-points, 11 steps) to 41 s (84 k-points, 2 steps) on 16 vCPUs (Intel Xeon), summing to 93 s.", "r²SCAN+rVV10 single point with band energies, 2 runs (68 atoms, 24 k-points): 14 s (bands at 22 k-points) and 18 s (bands at 75 k-points) on 16 vCPUs (Intel Xeon).", "Together these used 45 vCPU-minutes."]}}